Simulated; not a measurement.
{"formula": "V2SiO4", "space_group": "Fd-3m", "property": "surface energy and band edges", "of": {"face": "(1 1 0)", "terminations": ["O, with V at 0.11 Å beneath it as cut", "VSiO2, with O at 1.34 Å beneath it as cut"]}, "method": {"name": "r²SCAN+U (U = 1 eV on V) on a slab, with HSE06 for the band edges that are marked so", "program": "dft"}, "notes": ["The cut breaks 16.6 V–O (2.12 to 2.16 Å) and 4.2 Si–O (1.65 Å) bonds per nm², for the two new faces together.", "The slab's two sides differ, so its energy and stress are their means, and any pair of numbers is in the order of the terminations.", "With a U, the d or f electrons at a face may have several states, and no other was sought.", "The slab is bare and stoichiometric. A learned potential (PET-OMat) chose its cut and starting positions, from which r²SCAN+U relaxed it, with its middle held.", "The remaining notes are on the crystal's structure and ground state.", "In our tests on oxides, the gap in r²SCAN with a U missed measured ones by 0.5 eV on average, and was about as often too wide as too narrow.", "r²SCAN+U can choose the wrong magnetic order, or give one to a crystal that really has none."], "caution": "Some of these results are doubtful; see the notes after them.", "values": {"mean_surface_energy_J_per_m2": null, "ionisation_energy_eV": null, "electron_affinity_eV": null}, "structure": {"origin_choice": 2, "cell": {"a": 8.24}, "sites": [["V", "16c", 0, 0, 0], ["Si", "8b", 0.375, 0.375, 0.375], ["O", "32e", 0.2596, 0.2596, 0.2596]], "relaxed_in": "r²SCAN+U (U = 1 eV on V)", "starting_structure": "a calculated one from the Materials Project", "slab": {"atoms": 84, "thickness_A": 17.5, "surface_cell": {"a": 5.82, "b": 8.25, "gamma": 90.0}}}, "ground_state": {"method": "r²SCAN+U", "program": "dft", "energy_above_hull_meV_per_atom": 0, "magnetic_order": "antiferromagnetic"}, "notes_on_the_results": {"notes": ["The slab, or the cell that it's set against, may not have kept the crystal's state of spins and orbitals, since the slab has under a quarter of that cell's gap. So its figures are unreliable, and none is given as a value.", "The remaining notes are on the crystal's structure and ground state.", "The crystal's relaxation began in space group Imma with 14 atoms in the primitive cell, and ended within 0.03 Å of the higher symmetry of space group Fd-3m.", "In its magnetic order, a distortion shifts atoms by up to 0.04 Å, which is averaged out in the structure that is given."], "on_the_method": {"known_error": "None applies, since it gives no value."}}, "run_times": {"this_property": ["The learned potential PET-OMat, first guess at the structure, which DFT may not use (28 atoms): 10 s on 4 vCPUs (AMD EPYC).", "The learned potential PET-OMat, screening and relaxations of candidate slabs, 4 runs: from 3.4 min (at most 96 atoms, 1 face) to 8.8 min (at most 200 atoms, 4 faces) on 16 vCPUs (AMD EPYC), summing to 23 min.", "r²SCAN+U single point, 22 runs (spin-polarised): from 12 s (28 atoms, 5×5×5 k-mesh) to 25 min (84 atoms, 100 k-points, cell with vacuum) on 16 vCPUs, summing to 85 min.", "r²SCAN+U single point (28 atoms, 48 k-points, spin-polarised): 39 s on 4 vCPUs (Intel Xeon).", "r²SCAN+U relaxation in a fixed cell, 8 runs (spin-polarised, cell with vacuum): from 44 s (56 atoms, 6 k-points, 7 steps) to 9.3 min (140 atoms, 12 k-points, 4 steps) on 16 vCPUs, summing to 31 min.", "r²SCAN+U single point with band energies, 4 runs (spin-polarised, cell with vacuum): from 5.8 min (84 atoms, 20 k-points, bands at 29 k-points) to 14 min (140 atoms, 15 k-points, bands at 22 k-points) on 16 vCPUs (Intel Xeon), summing to 38 min.", "r²SCAN+U single point with band energies (28 atoms, 24 k-points, bands at 1 k-point, spin-polarised): 22 s on 4 vCPUs (Intel Xeon).", "HSE06 single point with band energies (28 atoms, 24 k-points, bands at 1 k-point, spin-polarised): 40 s on 16 vCPUs (Intel Xeon).", "HSE06 single point, 4 runs (spin-polarised, cell with vacuum): from 3.0 min (56 atoms, 9 k-points) to 12 min (84 atoms, 6 k-points) on 16 vCPUs, summing to 25 min.", "Together these used 54 vCPU-hours.", "These runs were for 4 cuts of its faces together."]}}